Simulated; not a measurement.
{"formula": "MgAlCrO4", "space_group": "Imma", "property": "surface energy and band edges", "of": {"face": "(0 1 0)", "terminations": ["O, with Cr at 0.17 Å beneath it as cut", "MgAlO2, with O at 1.28 Å beneath it as cut"]}, "method": {"name": "r²SCAN+U (U = 1 eV on Cr) on a slab", "program": "dft"}, "notes": ["The cut breaks 8.4 Al–O (1.93 Å), 8.4 Cr–O (1.99 Å) and 4.2 Mg–O (1.97 Å) bonds per nm², for the two new faces together.", "The slab's two sides differ, so its energy and stress are their means, and any pair of numbers is in the order of the terminations.", "With a U, the d or f electrons at a face may have several states, and no other was sought.", "The slab is bare and stoichiometric. A learned potential (PET-OMat) chose its cut.", "The remaining notes are on the crystal's structure and ground state.", "In our tests on oxides, the gap in r²SCAN with a U missed measured ones by 0.5 eV on average, and was about as often too wide as too narrow.", "r²SCAN+U can choose the wrong magnetic order, or give one to a crystal that really has none."], "caution": "Some of these results are doubtful; see the notes after them.", "structure": {"cell": {"a": 5.765, "b": 5.825, "c": 8.265}, "sites": [["Mg", "4e", 0, 0.25, 0.6254], ["Al", "4c", 0.25, 0.25, 0.25], ["Cr", "4a", 0, 0, 0], ["O", "8h", 0, 0.0296, 0.2412], ["O", "8i", 0.2331, 0.25, 0.0198]], "relaxed_in": "r²SCAN+U (U = 1 eV on Cr)", "starting_structure": "a calculated one, made by putting other elements into a structure from the Materials Project or the Crystallography Open Database and relaxing it with the learned potential PET-OMat", "slab": {"atoms": 84, "thickness_A": 17.5, "surface_cell": {"a": 5.76, "b": 8.27, "gamma": 90.0}}}, "values": {"mean_surface_energy_J_per_m2": null, "ionisation_energy_eV": null, "electron_affinity_eV": null}, "ground_state": {"method": "r²SCAN+U", "program": "dft", "energy_above_hull_meV_per_atom": 2, "magnetic_order": "antiferromagnetic"}, "notes_on_the_results": {"notes": ["As cut, the slab has an electric field inside, from a polar cut or from charge that passes between its sides, and it wasn't relaxed. Another termination of this face needn't have one. Such a field tilts a slab's levels, and makes its energy depend on its thickness. So its figures are unreliable, and none is given as a value."], "on_the_method": {"known_error": "None applies, since it gives no value."}}, "run_times": {"this_property": ["The learned potential PET-OMat, first guess at the structure, which DFT may not use (28 atoms): 7 s on 4 vCPUs (Intel Xeon).", "The learned potential PET-OMat, screening and relaxations of candidate slabs, 6 runs: from 13 s (at most 96 atoms) to 5.8 min (at most 200 atoms, 6 faces) on 16 vCPUs, summing to 17 min.", "r²SCAN+U relaxation in a fixed cell, 6 runs (spin-polarised, cell with vacuum): from 56 s (84 atoms, 4 k-points, 5 steps) to 34 min (224 atoms, 8 k-points, 8 steps) on 16 vCPUs, summing to 44 min.", "r²SCAN+U single point, 3 runs (spin-polarised): from 25 s (28 atoms, 54 k-points) to 2.6 min (84 atoms, 9 k-points, cell with vacuum) on 4 vCPUs (Intel Xeon), summing to 3.5 min.", "r²SCAN+U single point, 21 runs (spin-polarised): from 9 s (28 atoms, 60 k-points) to 21 min (84 atoms, 100 k-points, cell with vacuum) on 16 vCPUs, summing to 90 min.", "r²SCAN+U single point (224 atoms, 30 k-points, spin-polarised, cell with vacuum): 19 min on 32 vCPUs (Intel Xeon).", "r²SCAN+U single point with band energies, 3 runs (spin-polarised, cell with vacuum): from 3.2 min (140 atoms, 9 k-points, bands at 16 k-points) to 64 min (224 atoms, 10 k-points, bands at 13 k-points) on 16 vCPUs, summing to 73 min.", "r²SCAN+U single point with band energies (28 atoms, 24 k-points, bands at 1 k-point, spin-polarised): 20 s on 4 vCPUs (Intel Xeon).", "HSE06 single point with band energies (28 atoms, 24 k-points, bands at 2 k-points, spin-polarised): 82 s on 16 vCPUs (Intel Xeon).", "HSE06 single point, 3 runs (spin-polarised, cell with vacuum): from 2.8 min (56 atoms, 9 k-points) to 11 min (140 atoms, 3 k-points) on 16 vCPUs, summing to 21 min.", "Together these used 76 vCPU-hours.", "These runs were for 7 cuts of its faces together."]}}